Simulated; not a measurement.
{"formula": "LuCu6O8I", "space_group": "Fm-3m", "property": "relaxed structure and formation energy", "method": {"name": "r²SCAN", "program": "dft", "known_error": "On oxides and halides in our tests, it missed measured formation enthalpies by 0.07 eV per atom and volumes by 1% on average. Its competing phases and elements may have used any of our builds. Put on one zero, their energies agreed within 0.13 meV per atom in nine of ten, but about one magnetic run in fifty ended in another state."}, "notes": ["A learned potential took the relaxation's first steps, and DFT finished it. No distortion of lower symmetry was looked for, except any that an order of spins or orbitals brings, so the crystal may be unstable against one.", "The values with spin–orbit coupling rest on a further run, with no atom moved and the spins started along c. All the others leave it out.", "The hull is built from a list of measured and predicted phases of these elements, in the same method. Most of those were relaxed by a learned potential and then loosely by DFT, which in a few left the potential's cell as it was.", "In our tests the cohesive energies of 22 transition metals missed by 0.4 eV per atom on average, and a compound carries its elements' errors in proportion.", "The states at the Fermi level are averaged over about 0.1 eV.", "Our list of phases has no other structure of this formula, so none was compared.", "Without a U, r²SCAN can turn an insulating oxide or halide with moments into a metal.", "r²SCAN can give a metal moments that are too large, or that the real one lacks, and can choose the wrong order."], "structure": {"cell": {"a": 9.203}, "sites": [["Lu", "4a", 0, 0, 0], ["Cu", "24d", 0, 0.25, 0.25], ["I", "4b", 0.5, 0.5, 0.5], ["O", "32f", 0.1431, 0.1431, 0.1431]], "relaxed_in": "r²SCAN", "before_relaxation": {"source": "a calculated one, made by putting other elements into a structure from the Materials Project or the Crystallography Open Database and relaxing it with the learned potential PET-OMat", "space_group": "Fm-3m", "cell": {"a": 9.272}, "sites": [["Lu", "4a", 0, 0, 0], ["Cu", "24d", 0, 0.25, 0.25], ["I", "4b", 0.5, 0.5, 0.5], ["O", "32f", 0.1427, 0.1427, 0.1427]]}}, "values": {"formation_energy_eV_per_atom": -1.226, "energy_above_hull_meV_per_atom": 0, "cohesive_energy_eV_per_atom": 4.46, "band_gap_eV": 0.0, "states_at_fermi_level_per_eV_per_atom": 0.22, "unenhanced_sommerfeld_coefficient_mJ_per_K2_per_mol_of_atoms": 0.51, "density_g_per_cm3": 6.91, "volume_Å3_per_atom": 12.18, "magnetic_order": "ferromagnetic", "kind_of_order_is_decided_in_this_method": true, "net_moment_μB_per_formula_unit": 4.0, "formation_energy_with_spin_orbit_eV_per_atom": -1.224, "band_gap_with_spin_orbit_eV": 0.0, "states_at_fermi_level_with_spin_orbit_per_eV_per_atom": 0.22, "dimensions_of_bonding": 3, "is_polar": false, "nearest_neighbours_Å": {"Cu–O": 1.92, "Lu–O": 2.28, "Cu–I": 3.25}, "neighbours": {"Lu": "8 O at 2.28 Å [LuO₈ cube]", "Cu": "4 O at 1.92 Å, 2 Lu at 3.25 Å, 8 Cu at 3.25 Å and 2 I at 3.25 Å [CuO₄I₂ octahedron, uneven bonds, angles 87 to 93°]", "I": "12 Cu at 3.25 Å", "O": "3 Cu at 1.92 Å and 1 Lu at 2.28 Å"}, "lowest_mixture_of_other_formulas": [{"formula": "CuO", "space_group": "C2/c", "share_of_atoms": 0.5, "formation_energy_eV_per_atom": -0.771, "structure_is_from": "the Materials Project"}, {"formula": "LuCu2O4", "space_group": "I4_1/a", "share_of_atoms": 0.438, "formation_energy_eV_per_atom": -1.887, "structure_is_from": "the Materials Project"}, {"formula": "I2", "share_of_atoms": 0.062}], "energy_above_that_mixture_meV_per_atom": -14}, "notes_on_the_results": {"notes": ["Through its 8 O, Lu shares edges with 12 Cu. Through its 2 I and 4 O, Cu shares edges with 2 Lu and 8 Cu, and corners with 14 Cu (Cu–I–Cu 90 to 180°).", "The formation energy is relative to hcp Lu (ferromagnetic in r²SCAN, unlike the real metal; the moments lower that metal by about 25 meV per Lu atom), fcc Cu, solid I₂ and O₂ molecules.", "The relaxed crystal is itself among the listed phases, one built by analogy with a form of YCu₆ClO₈."]}, "run_times": {"relaxation_and_ground_state": ["r²SCAN single point, 6 runs (16 atoms): from 7 s (5×5×5 k-mesh, light settings) to 26 s (4×4×4 k-mesh, spin-polarised) on 4 vCPUs (Intel Xeon), summing to 95 s.", "r²SCAN single point, 6 runs (32 atoms, 64 k-points, spin-polarised, light settings): 15 to 69 s each on 16 vCPUs (Intel Xeon), summing to 2.9 min.", "r²SCAN relaxation, 9 runs (spin-polarised): from 15 s (16 atoms, 6×6×6 k-mesh, 5 steps) to 1.9 min (32 atoms, 96 k-points, 6 steps) on 16 vCPUs (Intel Xeon), summing to 8.9 min.", "r²SCAN single point with band energies, 2 runs (16 atoms, 8×8×8 k-mesh, spin-polarised): 10 s (bands at 8 k-points) and 31 s (bands at 51 k-points) on 16 vCPUs (Intel Xeon).", "r²SCAN single point with density of states (16 atoms, 5×5×5 k-mesh, 10×10×10 k-mesh for the density of states, spin-polarised): 12 s on 16 vCPUs (Intel Xeon).", "r²SCAN+SOC single point with density of states (16 atoms, 5×5×5 k-mesh, 10×10×10 k-mesh for the density of states): 83 s on 16 vCPUs (Intel Xeon).", "Together these used 3.8 vCPU-hours."]}}